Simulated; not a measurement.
{"formula": "C6H5NO7PbS", "space_group": "P-1", "property": "effective masses", "method": {"name": "r²SCAN+rVV10 without spin–orbit coupling or phonons, as the bare bands' conductivity masses, averaged over each edge's carriers at 300 K", "program": "The DFT code and BoltzTraP2 26.3.1"}, "notes": ["A carrier's mass is the harmonic mean over directions.", "The distance to the next band is the least at one k-point, among the states within 0.1 eV of the edge.", "A density-of-states mass gives the effective density of states at 300 K, and can lie under the conductivity mass where a band isn't parabolic.", "Spin–orbit coupling on its heavy atoms can change the masses markedly.", "Coordinates of k are in the reciprocal axes of the conventional cell.", "The remaining notes are on the crystal's structure and ground state.", "The gap in r²SCAN+rVV10 is typically 20 to 30% too narrow, by our tests."], "caution": "Some of these results are doubtful; see the notes after them.", "values": {"electron_mass_mₑ": 9.1, "electron_masses_by_direction_mₑ": {"at 21° from the normal to the bc plane": 6.2, "at 22° from [111]": 8.8, "at 6° from [11−1]": 19}, "electron_density_of_states_mass_mₑ": 8.2, "effective_density_of_conduction_states_at_300_K_per_cm3": 5.9e+20, "conduction_bottom_at": "near k = (0.37, 0.32, −0.21)", "distance_to_the_next_conduction_band_eV": 0.04, "hole_mass_mₑ": 1.9, "hole_masses_by_direction_mₑ": {"at 20° from c": 0.79, "at 26° from b": 6.2, "at 16° from the normal to the bc plane": 7.9}, "hole_density_of_states_mass_mₑ": 3.1, "effective_density_of_valence_states_at_300_K_per_cm3": 1.4e+20, "valence_top_at": "zone-boundary point k = (0, 0.5, 0)", "distance_to_the_next_valence_band_eV": 0.35}, "structure": {"cell": {"a": 5.376, "b": 7.051, "c": 12.454, "alpha": 88.55, "beta": 85.86, "gamma": 74.4}, "sites": [["N", "2i", 0.0007, 0.2231, 0.4827], ["H", "2i", 0.0678, 0.8077, 0.7066], ["H", "2i", 0.1702, 0.0895, 0.2149], ["H", "2i", 0.3124, 0.0819, 0.6387], ["H", "2i", 0.3788, 0.4776, 0.438], ["H", "2i", 0.4214, 0.3421, 0.2554], ["Pb", "2i", 0.2027, 0.6914, 0.943], ["C", "2i", 0.0292, 0.7038, 0.41], ["C", "2i", 0.0879, 0.5568, 0.2006], ["C", "2i", 0.1194, 0.2784, 0.7662], ["C", "2i", 0.1527, 0.2069, 0.6626], ["C", "2i", 0.2406, 0.5451, 0.3801], ["C", "2i", 0.2662, 0.4713, 0.2779], ["O", "2i", 0.0184, 0.8586, 0.7798], ["O", "2i", 0.1128, 0.4876, 0.103], ["O", "2i", 0.1705, 0.1019, 0.9539], ["O", "2i", 0.1786, 0.7102, 0.5775], ["O", "2i", 0.2004, 0.0996, 0.4522], ["O", "2i", 0.4629, 0.3023, 0.8973], ["O", "2i", 0.5039, 0.9836, 0.8133], ["S", "2i", 0.3318, 0.1588, 0.8631]], "relaxed_in": "r²SCAN+rVV10", "starting_structure": "a measured one from the Crystallography Open Database"}, "ground_state": {"method": "r²SCAN+rVV10", "program": "dft", "energy_above_hull_meV_per_atom": 331, "magnetic_order": "none"}, "notes_on_the_results": {"notes": ["The remaining notes are on the crystal's structure and ground state.", "Its volume ends 5% smaller than in the measured structure from which it began. The calculation leaves out thermal and zero-point expansion."], "on_the_method": {"known_error": "We have no test on bands as narrow as its electrons', whose masses depend strongly on the functional, and whose real carriers often hop as small polarons, while in our tests the holes' masses of nine semiconductors were 13% off HSE06's."}}, "run_times": {"this_property": ["r²SCAN+rVV10 single point with band energies, 6 runs (42 atoms, 24 k-points): from 9 s (bands at 1 k-point) to 46 s (bands at 320 k-points) on 16 vCPUs (AMD EPYC), summing to 3.1 min.", "BoltzTraP2, band interpolation and Boltzmann transport (42 atoms, 4 bands, 602 irreducible k-points): 7 s on 4 vCPUs (AMD EPYC).", "Together these used 50 vCPU-minutes."]}}